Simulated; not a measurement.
{"formula": "Ba2LaSbO6", "space_group": "C2/m", "property": "vacancy", "of": {"defect": "Sb vacancy", "charge": 0}, "method": {"name": "r²SCAN supercell, relaxed in a fixed cell", "program": "dft", "known_error": "In 25 pure metals the vacancy's energy was 0.3 eV from the measured one on average and up to 1.1 eV off, and five vacancies other than O's in compounds with a gap were 0.2 to 1.1 eV too low; no alloy or metallic compound was checked, and of magnetic compounds only two oxides, whose O vacancies were 0.3 and 0.9 eV too high."}, "notes": ["It is in a supercell of 60 atoms that repeats every 10.6 Å.", "In the compound the chemical potential of Sb is at most its element's, and wherever it is lower, the vacancy costs less by as much.", "Only the neutral defect was calculated, though in a crystal with a gap a charged one may cost less.", "The values leave out spin–orbit coupling.", "The remaining notes are on the crystal's structure and ground state.", "The gap in r²SCAN is typically 20 to 30% too narrow, by our tests."], "caution": "Some of these results are doubtful; see the notes after them.", "structure": {"cell": {"a": 10.554, "b": 6.095, "c": 6.152, "beta": 125.24}, "sites": [["Ba", "4i", 0.2481, 0, 0.7441], ["La", "2a", 0, 0, 0], ["Sb", "2d", 0, 0.5, 0.5], ["O", "4i", 0.2721, 0, 0.2139], ["O", "8j", 0.0312, 0.2689, 0.3045]], "relaxed_in": "r²SCAN", "starting_structure": "a calculated one from the Materials Project"}, "values": {"formation_energy_with_its_atom_put_in_its_element_eV": 11.56, "the_same_with_no_atom_moved_eV": 14.23, "element_as": "rhombohedral Sb (space group R-3m)", "change_of_net_moment_muB": 1.0}, "ground_state": {"method": "r²SCAN", "program": "dft", "energy_above_hull_meV_per_atom": 0, "magnetic_order": "none"}, "notes_on_the_results": {"notes": ["Those differ slightly, which adds to the error of any difference between the runs, and can by itself fail a check.", "Relaxing moves the nearest atoms: 6 O by between 0.06 Å inwards and 0.30 Å outwards. That counts only the distance from the site, and the whole move is up to 1.16 Å. The distances that shorten by 0.4 Å or more, to under 3.6 Å, are 1 Ba–O from 3.23 to 2.59 Å, 1 Ba–O from 3.08 to 2.67 Å, 2 Ba–O from 3.30 to 2.71 Å, 1 Ba–O from 3.41 to 2.75 Å, 1 O–O from 2.82 to 1.33 Å, 1 Ba–O from 3.30 to 2.90 Å and 3 more, which may include new bonds. One further Ba atom moves by 0.7 Å.", "The crystal's gap in r²SCAN is 4.79 eV, and the vacancy leaves 7.0 electrons in it, about 0.6 eV above the valence band (from 0.3 to 0.8 eV in this cell), and 1.0 empty states in it, about 1.4 eV above the valence band. Further filled levels lie up to about 0.3 eV above the valence band.", "Many real oxides, nitrides and halides trap a hole on one or two anions beside a cation's vacancy, and a functional without exact exchange tends to spread it. So such a vacancy's empty levels may lie much deeper in the gap, and nothing here shows that it is a shallow acceptor.", "One Ba lies 7.2 Å away, about as far as the supercell reaches, yet its bond to one O, which is 5.0 Å from the defect, goes from 3.23 to 3.00 Å. So the distortion may be that of the defect and its copies together, and a lone one's may differ. A learned potential (PET-OMat) gave DFT its first guess. It also pushed the atoms around this vacancy to look for other minima, and the lowest that it reached in that way led DFT to a higher form. Eight further starting structures for DFT had a new bond or two between the vacancy's anions, or one anion moved into the empty site. One of the first kind gave the lowest form. Also relaxed: the same site from a starting structure with an anion in the empty site, 0.55 eV higher (its largest move is O's 1.98 Å, its shortest new contact is O–O at 1.40 Å and its highest filled level lies about 0.7 eV above the valence band); the same site from a pushed guess, 0.61 eV higher (its largest move is O's 1.49 Å, its shortest new contact is O–O at 1.44 Å and its highest filled level lies about 0.9 eV above the valence band); the same site from a starting structure with bonded anions, 0.68 eV higher (its largest move is O's 1.69 Å, its shortest new contact is O–O at 1.43 Å and its highest filled level lies about 0.9 eV above the valence band); the same site from a starting structure with bonded anions, 0.93 eV higher; the same site from a starting structure with bonded anions, 0.97 eV higher; the same site from the undistorted crystal, 1.88 eV higher.", "The remaining notes are on the crystal's structure and ground state.", "The crystal's relaxation began in space group P2_1/c with 20 atoms in the primitive cell, and ended within 0.03 Å of the higher symmetry of space group C2/m."]}, "run_times": {"this_property": ["The learned potential PET-OMat, relaxations of a supercell with a vacancy (59 atoms, 1 defect position): 51 s on 16 vCPUs (AMD EPYC).", "r²SCAN relaxation in a fixed cell, 21 runs (6 k-points): from 23 s (59 atoms, 6 steps) to 1.8 min (59 atoms, spin-polarised, 16 steps) on 16 vCPUs (AMD EPYC), summing to 17 min.", "r²SCAN single point, 25 runs: from 24 s (59 atoms, 6 k-points, spin-polarised) to 77 s (59 atoms, 3×3×3 k-mesh, spin-polarised) on 16 vCPUs (AMD EPYC), summing to 14 min.", "r²SCAN single point, 2 runs (10 atoms): 5 s (36 k-points) and 10 s (162 k-points) on 4 vCPUs (AMD EPYC).", "r²SCAN single point, 4 runs (59 atoms, 6 k-points, spin-polarised): 84 s to 1.7 min each on 16 vCPUs (AMD EPYC), summing to 6.1 min.", "Together these used 10 vCPU-hours.", "Its runs, timed or not, include those on the perfect crystal, but not any shared ones behind its element's energy."]}}